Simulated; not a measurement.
{"formula": "CuZn2F6", "space_group": "P2_1/c", "property": "band gap", "method": {"name": "HSE06, without phonons or spin–orbit coupling", "program": "dft", "known_error": "In our tests on 44 magnetic insulators of 3d metals, HSE06 missed the measured gap, mostly an edge of absorption, by 0.7 eV on average, and was usually too wide."}, "notes": ["The least direct gap is taken within one spin.", "HSE06's band edges were sought on its k-mesh, at points where the ground state's bands lie at or near their edges, and where its own levels pointed to a narrower gap. So a place that symmetry doesn't fix is usually taken from those bands, and is only rough.", "Excitations within a partly filled d shell can absorb light far below this gap.", "Coordinates of k are in the reciprocal axes of the conventional cell.", "The remaining notes are on the crystal's structure and ground state.", "r²SCAN can choose the wrong magnetic order, or give one to a crystal that really has none."], "caution": "The crystal's structure or ground state is in some doubt; see the notes after the results.", "values": {"band_gap_eV": 4.71, "gap_type": "indirect, but nearly direct", "valence_top_at": "Γ", "conduction_bottom_at": "near k = (0.35, 0.02, −0.13)", "least_direct_gap_eV": 4.72, "least_direct_gap_at": "Γ", "sizes_of_the_largest_moments_within_atomic_spheres_μB": {"Cu": 0.83}}, "structure": {"cell": {"a": 5.208, "b": 4.753, "c": 10.024, "beta": 118.42}, "sites": [["Cu", "2a", 0, 0, 0], ["Zn", "4e", 0.3185, 0.0273, 0.8117], ["F", "4e", 0.0019, 0.2094, 0.1712], ["F", "4e", 0.3229, 0.1893, 0.0042], ["F", "4e", 0.3514, 0.733, 0.1705]], "relaxed_in": "r²SCAN", "starting_structure": "a calculated one from the Alexandria database"}, "ground_state": {"method": "r²SCAN", "program": "dft", "energy_above_hull_meV_per_atom": 43, "band_gap_eV": 1.37, "magnetic_order": "ferromagnetic", "kind_of_order_is_decided_in_this_method": false}, "notes_on_the_results": {"notes": ["Both edges belong to the minority spin.", "The remaining notes are on the crystal's structure and ground state.", "Another structure of this formula, one from Alexandria in space group P4_2/mnm, lies 23 meV per atom below the crystal.", "The magnetic order is undecided, since the lowest states are too close to rank with confidence."]}, "run_times": {"this_property": ["HSE06 single point with band energies (18 atoms, 32 k-points, bands at 10 k-points, spin-polarised): 57 s on 16 vCPUs (AMD EPYC)."]}}